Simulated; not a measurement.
{"formula": "WS2", "space_group": "P6_3/mmc", "property": "a dopant's or impurity's charge states, levels and formation energy", "of": {"defect": "O on S's site"}, "series": ["Guests on S's site in WS2 (P6_3/mmc)", "O on S's site in different crystals"], "results": {"r²SCAN+rVV10": {"method": {"name": "r²SCAN+rVV10 supercell at one k-point, searched from several starting structures in PBEsol, corrected for its size, and set against HSE06's band edges, with the energies of the states that are stable or nearly so from a larger supercell of 114 atoms at four k-points", "program": "VASP 6.6.1 for the supercells and the alignment of the band edges, and our DFT code for the host's permittivities, gap in HSE06 and competing phases, with our own scripts for the search, the relaxations and the size correction", "known_error": "As it's run here, against 16 measured levels of s and p elements on a site (12 in Si or Ge), this method was 0.09 eV off on average, or 7% of the gap (34% at worst), where guessing mid-gap is 31% off. That passed our mark. It gave no value for 2 more. The tests of the method as it's run here weren't blind: the calculation, and our rules for which values count, were refined after results on those cases had been seen, though nothing was fitted to them. Formation energies were checked only for 8 interstitial 3d metals in Si, and were 0.43 eV (16%) from measured ones on average, and mostly too low.", "formation_energies": "They are VASP's, all raised by 0.06 eV, which is our DFT code's difference from it on single points at a charge of 0, each with its own elements. That is because VASP's PAW files here are lighter."}, "values": {"host_band_gap_in_HSE06_eV": 1.58, "stable_charges": [0], "transition_levels": [], "formation_energy_with_fermi_level_at_valence_band_top_eV": {"0": 0.48}, "formation_energy_with_fermi_level_in_mid_gap_eV": 0.48, "growth_for_these_energies": {"favours_the_defect": "most", "chemical_potentials_from_elements_at_0_K_eV": {"O": -3.22, "S": -1.37}, "in_equilibrium_with": ["solid WO₂ from the Materials Project"]}}, "bader_charges": {"method": "Bader's partition of r²SCAN+rVV10's density in our DFT code, on VASP's structures and spins, in units of e. They are usually much smaller than formal charges.", "by_the_cell's_charge": {"0": {"guest": -1.12, "atom_that_it_replaces": -0.73, "nearest_neighbours": [{"element": "W", "count": 3, "mean_charge": 1.59, "in_the_perfect_crystal": 1.46}]}}}, "second_code": {"method": "Our DFT code repeated the stable states in r²SCAN+rVV10 as single points on VASP's structures and spins, with its own PAW files and its own energies of the elements. It then searched each for a lower electronic state, with the spin free and the atoms held. The structures, the band edges, any change in a larger supercell and any hydrogen-like estimate are taken from the first calculation, so those aren't checked.", "formation_energy_from_the_elements_in_mid_gap": {"VASP_eV": -1.43, "dft_eV": -1.37, "difference_as_percent": 3.9}, "search_by_charge": {"0": "It found no state more than 0.05 eV lower."}}}, "HSE06": {"method": {"name": "HSE06 supercell at one k-point, with the atoms relaxed from where r²SCAN+rVV10 left them after a search in PBEsol, and corrected for its size, with r²SCAN+rVV10's changes of energy in a larger supercell of 114 atoms at four k-points", "program": "Our DFT code, after the semilocal runs in VASP 6.6.1, with our own scripts for the search, the relaxations and the size correction", "known_error": "As it's run here, against 18 measured levels of s and p elements on a site (13 in Si or Ge), this method was 0.08 eV off on average, or 9% of the gap (36% at worst), and mostly too high, where guessing mid-gap is 32% off. That passed our mark. The tests of the method as it's run here weren't blind: the calculation, and our rules for which values count, were refined after results on those cases had been seen, though nothing was fitted to them."}, "values": {"host_band_gap_eV": 1.59, "stable_charges": [0], "transition_levels": []}}, "DD-RSH-CAM": {"method": {"name": "DD-RSH-CAM supercell at one k-point, with the atoms relaxed from where r²SCAN+rVV10 left them after a search in PBEsol, and corrected for its size, with r²SCAN+rVV10's changes of energy in a larger supercell of 114 atoms at four k-points", "program": "Our DFT code, after the semilocal runs in VASP 6.6.1, with our own scripts for the search, the relaxations and the size correction", "known_error": "As it's run here, against 16 measured levels of s and p elements on a site (13 in Si or Ge), this method was 0.10 eV off on average, or 10% of the gap (42% at worst), and mostly too high, where guessing mid-gap is 31% off. That passed our mark. It gave no value for 2 more. The tests of the method as it's run here weren't blind: the calculation, and our rules for which values count, were refined after results on those cases had been seen, though nothing was fitted to them."}, "values": {"host_band_gap_eV": 1.62, "stable_charges": [0], "transition_levels": []}}}, "agreement": "The functionals r²SCAN+rVV10, HSE06 and DD-RSH-CAM agree that this defect stays neutral, with no donor or acceptor level. These results aren't independent: the hybrids start from r²SCAN+rVV10's structures and spins, or from each other's, and try no other charge, and r²SCAN+rVV10 takes HSE06's band edges.", "formation_energy_from_the_elements_in_mid_gap": {"about": "The guest comes from its element at 0 K, and any atom that it replaces returns to its own, so no compound limits their chemical potentials. The Fermi level is in the middle of HSE06's gap, and each method has its own lowest charge there. The elements have r²SCAN's structures and magnetic orders in each method, but for weak moments and moves worth under 0.05 eV, and any change that r²SCAN found in a larger supercell is added in each. Unless it's noted otherwise, the r²SCAN and rev-vdW-DF2 values are VASP's, shifted by our DFT code's difference from it on single points in r²SCAN. The HSE06 value comes from the same code and supercells as its levels, with no dispersion forces. The rev-vdW-DF2 value comes from single points in VASP on r²SCAN's structures and spins, at each charge within 0.5 eV of the lowest in r²SCAN. HSE06's and rev-vdW-DF2's formation energies haven't been checked against measurements.", "r²SCAN+rVV10": {"program": "VASP, shifted towards our DFT code", "charge": 0, "energy_eV": -1.37}, "HSE06": {"program": "our DFT code", "charge": 0, "energy_eV": -1.11, "by_charge_with_fermi_level_at_valence_band_top_eV": {"0": -1.11}}, "rev-vdW-DF2": {"program": "VASP, shifted towards our DFT code", "charge": 0, "energy_eV": -1.37}, "agreement": {"on_the_sign": "they agree", "spread_eV": 0.26, "spread_as_percent_of_the_mean_size": 20}}, "explaining_quantities": {"about": "These are for the first supercell, and the charges that came out stable, except those whose energy is only an estimate. Each functional relaxes from the last one's structure, and stops once it's predicted to gain under 8 meV more (16 in r²SCAN, after its first step), so distances may be a few hundredths of an Å off its own minimum, or still the last one's. One k-point can split bonds that should be equal, by as much as 6% for a soft centre in a narrow gap, and so a splitting of that size doesn't show a real distortion. A guest's move off its site may be false too. Orbitals are Kohn–Sham ones at the supercell's one k-point, which misses the band edges, and count from that functional's own valence-band top with no correction for the cell's charge, so they aren't transition levels. The nearest atoms needn't all be bonded.", "host_band_edges_on_r²SCAN+rVV10's_structure_with_the_mean_potentials_aligned": {"r²SCAN+rVV10": {"valence_band_top_eV": 0.0, "conduction_band_bottom_eV": 1.15}, "HSE06": {"valence_band_top_eV": -0.25, "conduction_band_bottom_eV": 1.33}}, "host_static_permittivity_in_r²SCAN_principal_values": [5.4, 13.3, 13.3], "r²SCAN+rVV10": {"moments_and_shares": "within VASP's atomic spheres", "nearest_atoms_of_the_replaced_atom_Å": {"W": [2.4, 2.41, 2.41]}, "by_charge": {"0": {"no_atom_moved_in_this_functional": true, "nearest_atoms_Å": {"W": [2.08, 2.08, 2.08]}, "guest_off_its_site_Å": 0.47, "largest_move_of_a_host_atom_Å": 0.09, "the_cell's_moment_μB": 0, "highest_filled_orbital": {"eV": -0.32, "percent_on_the_guest": 2}, "lowest_empty_orbital": {"eV": 1.54, "percent_on_the_guest": 0}}}}, "HSE06": {"moments_and_shares": "Hirshfeld's and Voronoi's, in our DFT code", "nearest_atoms_of_the_replaced_atom_Å": {"W": [2.39, 2.4, 2.4]}, "by_charge": {"0": {"no_atom_moved_in_this_functional": true, "nearest_atoms_Å": {"W": [2.07, 2.07, 2.08]}, "guest_off_its_site_Å": 0.47, "largest_move_of_a_host_atom_Å": 0.09, "the_cell's_moment_μB": 0, "highest_filled_orbital": {"eV": -0.38, "percent_on_the_guest": 2}, "lowest_empty_orbital": {"eV": 1.99, "percent_on_the_guest": 1}}}}, "DD-RSH-CAM": {"moments_and_shares": "Hirshfeld's and Voronoi's, in our DFT code", "nearest_atoms_of_the_replaced_atom_Å": {"W": [2.39, 2.4, 2.4]}, "by_charge": {"0": {"nearest_atoms_Å": {"W": [2.06, 2.06, 2.07]}, "guest_off_its_site_Å": 0.48, "largest_move_of_a_host_atom_Å": 0.1, "the_cell's_moment_μB": 0, "highest_filled_orbital": {"eV": -0.36, "percent_on_the_guest": 2}, "lowest_empty_orbital": {"eV": 2.03, "percent_on_the_guest": 1}}}}}, "structure": {"host": {"relaxed_in": "r²SCAN+rVV10", "relaxed_by": "our DFT code", "cell": {"a": 3.17, "c": 12.494}, "sites": [["W", "2c", "1/3", "2/3", 0.25], ["S", "4f", "1/3", "2/3", 0.6249]], "starting_structure": "a measured one from the Crystallography Open Database"}, "defect_in_r²SCAN+rVV10": {"supercell_vectors_Å": [[9.511, 0.0, 0.0], [4.756, 8.237, 0.0], [0.0, 0.0, 12.494]], "the_16_nearest_atoms_from_the_guest_by_charge_Å": {"0": [["W", -1.53, -0.88, 1.1], ["W", 1.53, -0.88, 1.1], ["W", 0.01, 1.77, 1.1], ["S", 0.0, 0.0, 2.73], ["S", 1.57, -2.7, -0.48], ["S", -1.56, 2.71, -0.49], ["S", 3.13, 0.0, -0.48], ["S", -1.56, -2.71, -0.48], ["S", 1.56, 2.71, -0.49], ["S", -3.13, 0.0, -0.49], ["W", 0.01, -3.65, 1.07], ["W", -3.15, 1.84, 1.07], ["W", 3.17, 1.83, 1.07], ["S", -1.58, -0.91, -3.6], ["S", 1.59, -0.91, -3.6], ["S", 0.01, 1.83, -3.6]]}}}, "notes": {"on all the methods": ["Charges from +2 to −2 were calculated, in a supercell of 54 atoms whose images lie 9.5 Å apart. There, at one mean-value k-point, away from Γ, VASP relaxed 19 defect structures with PBEsol, and then, with r²SCAN+rVV10, the best at each charge that the defect held. A relaxation stops, often at its first step in the second functional, once it is predicted to gain under 4 meV more in the first or 8 meV in the second (16 after its first step), and that gain is counted. One that runs out of steps may have up to 50 meV left. The size correction (after Kumagai and Oba) uses a static permittivity of 5.4 to 13.3 by axis. That correction takes the crystal as uniform, and served for the search's comparisons of sites, structures and spins in PBEsol and r²SCAN+rVV10, and for relaxation energies. For the formation energies and levels it was then replaced, in each functional and supercell, by a like correction for a Gaussian charge in a stack of dielectric slabs, one for each layer, with 0.8 Å of vacuum between them and the same overall permittivities. That includes a dipole across the nearest gap between layers, whose size was matched to the far atoms' potentials. None of the tests against measurements used the slabs. Of the structures in PBEsol, 4 began from random distortions, at a charge of 0. Where PBEsol left other forms near the best there, the lowest few were relaxed in r²SCAN+rVV10 too. That stage found no clearly lower state that is counted.", "Each layer's mean position in its plane was held, since in a supercell one defect can make whole layers slide, as it couldn't in a large crystal.", "An electron that might trap itself beside it wasn't sought.", "Only the nearest neighbours are listed, so longer bonds may be left out.", "Every value leaves out spin–orbit coupling, which in r²SCAN+rVV10 narrows the host's gap by 0.05 eV (4%).", "The host was relaxed with its symmetry kept. On a coarser k-mesh that both codes took, VASP's gap with the supercell's PAW files differs from our DFT code's in HSE06 by +0.033 eV (+2.1%), and in DD-RSH-CAM by +0.042 eV (+2.6%). The conduction-band bottom is set by our DFT code's gap, so depths below it from VASP's cells would change by as much against VASP's own.", "DD-RSH-CAM's share of exact exchange comes from the electronic permittivity in r²SCAN, and wasn't made self-consistent. Fitted to the screening in the random-phase approximation on r²SCAN's bands, its inverse range is 1.40 Å⁻¹.", "The search can still miss a lower structure. In 91 settled defects of a random sample, twelve further random starting structures at each charge that they held lowered the least energy at some Fermi level by over 0.1 eV in 11, in r²SCAN's first supercell. The median of those falls was 0.4 eV (17% of the gap), and the largest 1.9 eV. Counting unstable charges too, 27 of 424 states fell by over 0.1 eV. This record's values include no such further random structures.", "To scale any error here, 0.1 eV is 6.3% of this crystal's gap in HSE06. The tests and other runs of ours that the methods' notes cite mostly used earlier builds of the programs."], "on r²SCAN+rVV10": ["Aligned by the mean electrostatic potential, HSE06's valence-band top lies 0.25 eV below r²SCAN+rVV10's, and its conduction-band bottom 0.19 eV above r²SCAN+rVV10's, whose gap is 1.15 eV with the supercell's settings. Unless it is said below, a deep level stays put while those edges move, so its depth changes by that edge's shift.", "With r²SCAN+rVV10, VASP also relaxed the states that are stable or nearly so in a larger supercell, of 114 atoms whose images lie 13.8 Å apart, and corrected them likewise. That changed their energies by −0.03 eV at 0. In that cell they and the perfect crystal were last relaxed with four k-points in place of one, which by itself changed their energies by up to 0.01 eV. The results include those changes, while the structures are the first cell's. Any other charge takes the change of the nearest one that was repeated. Counting from the valence-band top, the first cell alone gave no level in the gap.", "The defect is neutral at every Fermi level, with no level in the gap.", "At a charge of 0, it has 3 W at 2.08 Å, where S had 3 W at 2.41 Å, and lies 0.5 Å off the site.", "O₂ is taken as no richer than at 1000 K and 1 bar, and all else is at 0 K.", "The chemical potentials rest on energies at 0 K in r²SCAN+rVV10, by our DFT code, of the elements, the host and any competing phases, each relaxed within its symmetry and searched for lower magnetic states in small cells. Those phases were picked from lists of known and predicted crystals by earlier calculations and learned potentials' estimates, so one may have been missed. Unmeasured cells that seem to be only the host with a little of the guest weren't counted.", "The formation energy depends only on the difference between the two chemical potentials, and other pairs may give the same."], "on HSE06": ["Our DFT code then relaxed the perfect cell and one of the defect's structures in HSE06, on the same lattice but without dispersion forces. The perfect cell's atoms moved by up to 0.01 Å, which gained 0.04 eV, and the defect's structures were given the same moves beforehand. The valence-band top and the gap of 1.59 eV are HSE06's by our DFT code for the crystal's own cell, whose atoms were relaxed likewise, but on a k-mesh and with its symmetry kept. That widened the gap by 0.01 eV.", "At each structure's end our DFT code searched for a lower electronic state, with the net spin free. The atoms were held in that search, so it can miss a state that is lower only once they have moved. For the states that count it found none more than 0.03 eV lower.", "With r²SCAN+rVV10, VASP also relaxed the states that are stable or nearly so in a larger supercell, of 114 atoms whose images lie 13.8 Å apart, and corrected them likewise. That changed their energies by −0.03 eV at 0. In that cell they and the perfect crystal were last relaxed with four k-points in place of one, which by itself changed their energies by up to 0.01 eV. HSE06 wasn't run in that cell, and its energies at those charges are given the same changes. Any other charge takes the change of the nearest one that was repeated.", "The defect is neutral at every Fermi level, with no level found in the gap. No positive state was found to be stable in the gap. No negative state was found to be stable in the gap.", "Counting from the valence-band top, the study from r²SCAN+rVV10's energies, in HSE06's gap of 1.58 eV on r²SCAN's structure, has no level in the gap.", "At a charge of 0, it has 3 W at 2.07 Å, where S had 3 W at 2.40 Å, and lies 0.5 Å off the site.", "The defect's own relaxation in HSE06 gained 0.00 eV at 0."], "on DD-RSH-CAM": ["Our DFT code then relaxed the perfect cell and one of the defect's structures in DD-RSH-CAM, on the same lattice but without dispersion forces. The perfect cell's atoms moved by up to 0.01 Å, which gained 0.03 eV, and the defect's structures were given the same moves beforehand. The valence-band top and the gap of 1.62 eV are DD-RSH-CAM's by our DFT code for the crystal's own cell, whose atoms were relaxed likewise, but on a k-mesh and with its symmetry kept. That widened the gap by 0.01 eV. DD-RSH-CAM's share of exact exchange falls from 100% at short range to 9% at long range, which is the inverse of the crystal's electronic permittivity, and is half way between at 0.3 Å. Where a band edge is made of d levels whose shell isn't full, DD-RSH-CAM's gap can be far too wide: by 1 to 3 eV in the monoxides from MnO to NiO (Liu et al., 2020, J. Phys.: Condens. Matter 32, 015502). In our tests it is 0.7 eV too wide in TiO₂, whose shell is empty, and in LiCoO₂, whose cobalt has no moment, it is 6.5 eV where HSE06 gives 4.2.", "At each structure's end our DFT code searched for a lower electronic state, with the net spin free. The atoms were held in that search, so it can miss a state that is lower only once they have moved. For the states that count it found none more than 0.03 eV lower.", "With r²SCAN+rVV10, VASP also relaxed the states that are stable or nearly so in a larger supercell, of 114 atoms whose images lie 13.8 Å apart, and corrected them likewise. That changed their energies by −0.03 eV at 0. In that cell they and the perfect crystal were last relaxed with four k-points in place of one, which by itself changed their energies by up to 0.01 eV. DD-RSH-CAM wasn't run in that cell, and its energies at those charges are given the same changes. Any other charge takes the change of the nearest one that was repeated.", "The defect is neutral at every Fermi level, with no level found in the gap. No positive state was found to be stable in the gap. No negative state was found to be stable in the gap.", "Counting from the valence-band top, the study from r²SCAN+rVV10's energies, in HSE06's gap of 1.6 eV, has no level in the gap.", "At a charge of 0, it has 3 W at 2.06 Å, where S had 3 W at 2.40 Å, and lies 0.5 Å off the site.", "The defect's own relaxation in DD-RSH-CAM gained 0.01 eV at 0."]}, "run_times": ["HSE06 single point, with a search for lower states, in our DFT code (54 atoms): 21 s on one H200.", "HSE06 relaxation, with a search for lower states, in our DFT code, 2 runs (54 atoms): 16 to 19 s each on one H200.", "HSE06 band edges of the host in our DFT code, 2 runs (6 atoms): 13 to 16 s each on 16 vCPUs (AMD EPYC, Intel Xeon).", "HSE06 relaxation of the host's own cell in our DFT code (6 atoms): 15 s on 8 vCPUs (AMD EPYC).", "DD-RSH-CAM single point, with a search for lower states, in our DFT code (54 atoms): 32 s on one H200.", "DD-RSH-CAM relaxation, with a search for lower states, in our DFT code, 2 runs (54 atoms): 26 to 36 s each on one H200.", "DD-RSH-CAM band edges of the host in our DFT code, 2 runs (6 atoms): 9 to 16 s each on 16 vCPUs (AMD EPYC, Intel Xeon).", "DD-RSH-CAM relaxation of the host's own cell in our DFT code (6 atoms): 13 s on 8 vCPUs (AMD EPYC).", "HSE06 single point of a reference in our DFT code, 2 runs (2 to 32 atoms): 10 to 114 s each on 8 vCPUs (AMD EPYC).", "r²SCAN+rVV10 single point, with a search for lower states, in our DFT code, 2 runs (54 atoms): 39 to 74 s each on 8 vCPUs (AMD EPYC).", "r²SCAN+rVV10 single point of a reference in our DFT code, 2 runs (2 to 32 atoms): 8 to 19 s each on 8 vCPUs (AMD EPYC)."]}